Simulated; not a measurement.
{"formula": "GeO2", "space_group": "Cc", "property": "lattice thermal conductivity", "of": {"temperature_K": 300}, "method": {"name": "the phonons' Boltzmann equation by relaxation times, with three-phonon and isotope scattering, and wave-like tunnelling between branches, on forces from r²SCAN", "program": "The DFT code and phono3py 4.13, with our own scripts for the force constants", "known_error": "In our tests near 300 K, some in PBEsol, crystals that were too anharmonic for this method or had imaginary modes came out at 0.3 to 4 times the measured value."}, "notes": ["An element's sites are numbered in the order in which the structure lists them.", "Wavevectors q are in the reciprocal axes of the conventional cell.", "The remaining notes are on the crystal's structure and ground state.", "The gap in r²SCAN is typically 20 to 30% too narrow, by our tests."], "caution": "Some of these results are doubtful; see the notes after them.", "values": {"conductivity_W_per_m_K": null}, "structure": {"cell": {"a": 5.12, "b": 8.881, "c": 8.526, "beta": 91.7}, "sites": [["Ge", "4a", 0, 0.1197, 0], ["Ge", "4a", 0.0051, 0.2192, 0.627], ["O", "4a", 0.3322, 0.1265, 0.0503], ["O", "4a", 0.3347, 0.2683, 0.6339], ["O", "4a", 0.404, 0.3148, 0.3158], ["O", "4a", 0.4158, 0.43, 0.0037]], "relaxed_in": "r²SCAN", "starting_structure": "a calculated one from the Alexandria database"}, "ground_state": {"method": "r²SCAN", "program": "dft", "energy_above_hull_meV_per_atom": 90, "magnetic_order": "none"}, "notes_on_the_results": {"notes": ["The conductivity isn't settled, since the fitted force constants give imaginary phonons, among them one of 16i cm⁻¹ at q = (1/6, 1/2, −1/6) (in the Brillouin zone of Cc), with 55% of its kinetic energy on O (27% on O3 and 13% on O4) and 45% on Ge (26% on Ge2 and 18% on Ge1), so the crystal may be unstable at 0 K in this method, though the error from the fit or the k-points can be as large in a soft mode.", "With the imaginary modes simply left out, phono3py gives 1.4 W/(m K) at 300 K, as a mean over directions, with principal values from 1.2 to 1.6. That is by relaxation times and tunnelling, and without four-phonon scattering. It may be far off, and counts as no value. In our test in DFT, five real crystals with modes of up to 110i cm⁻¹ came out at 0.3 to 1.9 times their measured conductivities.", "Its harmonic spectrum, by frozen waves, leaves it unsettled whether any mode is imaginary. The lowest came out at 6i cm⁻¹ at q = (0, 3/4, 1/4).", "The remaining notes are on the crystal's structure and ground state.", "The crystal lies 90 meV per atom above another structure of this formula, one from the Materials Project in space group P4_2/mnm."]}, "run_times": {"this_property": ["Drawing of randomly displaced supercells: 2 s on 4 vCPUs (Intel Xeon).", "r²SCAN single point, 84 runs: from 12 s (36 atoms, 6 k-points) to 33 s (60 atoms, 4 k-points) on 4 vCPUs (Intel Xeon), summing to 30 min.", "r²SCAN single point, 62 runs: from 6 s (48 atoms, 2×2×2 k-mesh) to 23 s (60 atoms, 6 k-points) on 16 vCPUs, summing to 11 min.", "r²SCAN DFPT permittivity and Born charges with their ground state (12 atoms, 48 k-points, further k-points of its own for the field's response): 16 s on 16 vCPUs (Intel Xeon).", "phono3py, harmonic phonons, after a fit of force constants to given forces (12 atoms, 770 q-points): 2.5 min on 16 vCPUs (AMD EPYC).", "phono3py, phonon Boltzmann transport by relaxation times with three-phonon scattering, after a fit of force constants to given forces (12 atoms, 770 q-points): 5.7 min on 16 vCPUs (AMD EPYC).", "Together these used 7.2 vCPU-hours."]}}